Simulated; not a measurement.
{"formula": "Hg2SIBr", "space_group": "C2/m", "property": "electric field gradients and quadrupole couplings", "method": {"name": "r²SCAN+rVV10", "program": "dft", "known_error": "These runs use's own PAW data, which differ from the ground state's."}, "notes": ["The gradients are for atoms at rest. Vzz is the tensor's principal value of largest size. A coupling is the size of eQVzz/h, for the isotope's tabulated quadrupole moment Q (Stone, IAEA, INDC(NDS)-0833, 2021). A site's number counts its element's sites in the structure's order.", "Spin–orbit coupling is left out, which can move the gradients at and beside Hg and I. In our tests it moved some heavy elements' by next to nothing, and Bi's in Bi₂Se₃ by over half.", "The remaining notes are on the crystal's structure and ground state.", "The gap in r²SCAN+rVV10 is typically 20 to 30% too narrow, by our tests."], "structure": {"cell": {"a": 13.603, "b": 4.251, "c": 11.567, "beta": 111.76}, "sites": [["Hg", "4i", 0.0611, 0, 0.3642], ["Hg", "4i", 0.3448, 0, 0.1534], ["S", "4i", 0.4684, 0, 0.7589], ["I", "4i", 0.1783, 0, 0.6177], ["Br", "4i", 0.1486, 0, 0.054]], "relaxed_in": "r²SCAN+rVV10", "starting_structure": "a calculated one from the Alexandria database"}, "values": {"sites": {"Hg1": {"Vzz_1e21_V_per_m2": 45.4, "asymmetry": 0.28, "Vzz_axis": "at 85° to its shortest bond (to S)", "isotope": "201Hg", "quadrupole_coupling_size_MHz": 425, "highest_NQR_line_MHz": 215}, "Hg2": {"Vzz_1e21_V_per_m2": -56.5, "asymmetry": 0.19, "Vzz_axis": "along its bonds to Br and S", "isotope": "201Hg", "quadrupole_coupling_size_MHz": 529, "highest_NQR_line_MHz": 266}, "S": {"Vzz_1e21_V_per_m2": -11.2, "asymmetry": 0.39, "isotope": "33S", "quadrupole_coupling_size_MHz": 18.7, "highest_NQR_line_MHz": 9.61}, "I": {"Vzz_1e21_V_per_m2": 47.4, "asymmetry": 0.51, "isotope": "127I", "quadrupole_coupling_size_MHz": 789, "highest_NQR_line_MHz": 226}, "Br": {"Vzz_1e21_V_per_m2": 41.0, "asymmetry": 0.11, "isotope": "79Br", "quadrupole_coupling_size_MHz": 306, "highest_NQR_line_MHz": 153}}}, "ground_state": {"method": "r²SCAN+rVV10", "program": "dft", "energy_above_hull_meV_per_atom": 55, "magnetic_order": "none"}, "notes_on_the_results": {"notes": ["We haven't compared a gradient at Hg1 and Hg2 with measurement, so the known error doesn't cover it."]}, "run_times": {"this_property": ["r²SCAN+rVV10 single point with electric field gradients (10 atoms, 144 k-points): 27 s on 4 vCPUs (Intel Xeon)."]}}